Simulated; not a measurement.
{"title": "On HfF₄(100) with one added HfF₄ unit, one Hf atom takes 4 Cl in exchange for the surface's halide", "sort": "ligand exchange", "process": "A model of a step in thermal atomic layer etching. Materials and reagents are varied systematically, so this pair needn't be a known or workable etch.", "surface": "HfF₄(100) with one added HfF₄ unit. The reacting atom is the added Hf. As prepared it has 6 F as neighbours, of which 2 F are terminal. But the starting surface here is a rebuilt form that a search found, 0.09 eV below the prepared one in r²SCAN+rVV10, in which the Hf atom has 6 F as neighbours.", "notation": "Each energy is that of its equation's right side less the left, so it's negative where energy is released. What isn't in square brackets is a gas.", "series": [{"series": "On fluorides and fluorinated surfaces, a metal atom takes 4 Cl in exchange for the surface's halide", "what_changes": "the surface", "here": "HfF₄(100) with one added HfF₄ unit"}, {"series": "On surfaces of HfF₄, a metal atom takes 4 Cl in exchange for the surface's halide", "what_changes": "the face or the site", "here": "HfF₄(100) with one added HfF₄ unit"}, {"series": "On HfF₄(100) with one added HfF₄ unit, one Hf atom takes 4 of an anionic ligand in exchange for the surface's halide", "what_changes": "the ligand", "here": "Cl"}, {"series": "On HfF₄(100) with one added HfF₄ unit, one Hf atom takes one Cl after another", "what_changes": "their number", "here": 4}, {"series": "On fluorides and fluorinated surfaces, a metal atom takes as many Cl as its valence", "what_changes": "the surface", "here": "HfF₄(100) with one added HfF₄ unit"}], "method": {"slab": "The slab was cut from the crystal, at r²SCAN+rVV10's lattice, as a stoichiometric and nonpolar one whose ending the learned potential PET-MAD chose. Both its sides were relaxed in r²SCAN+rVV10 before its lowest atoms were held. One formula unit was then put on top, in the lowest place that the potential found, as a model of a rough surface. A search with that potential then led to a lower form of its top, which DFT confirmed and relaxed. For this record DFT relaxed all but the 54 held atoms of the slab's 165 (Hf₃₃F₁₃₂), in a periodic cell of 12.51 by 12.51 Å at 104° (1.52 nm²) that is 35 Å high.", "dft": "Plane-wave PAW DFT in our DFT code, with a cutoff of 570 eV (around which the plane waves fade out), the Γ point alone, Gaussian smearing of 0.02 eV and a dipole correction. Each gas is one molecule in a box, at the same cutoff. Structures were converged on r²SCAN+rVV10's own forces, to 0.03 eV/Å unless a doubt says otherwise, by our optimiser, in which a learned potential only chooses the next point. Each energy is then a single point with a search for lower electronic states, magnetic ones included. The values in HSE06-D3(BJ), rev-vdW-DF2, RPBE and ωB97M-V are such single points on r²SCAN+rVV10's structures, and not those methods' own minima or saddles. RPBE has no dispersion term, so can put a state that dispersion binds, as it does a large adsorbed molecule, far too high.", "search": "Each changed surface was searched with the potential PET-MAD-S 1.6, learned from r²SCAN without spin, with D3(BJ) added, in 432 to 576 relaxations from random starts, short hot dynamics, ligands placed anew and hops of anions. Only forms in which every ligand is whole and bonded to the reacting atom, and no other metal atom has moved by over 1.6 Å, were counted. Those counts include a deeper search, from new starts and with more moves of anions, for the surface with 3 Cl on its Hf atom and 3 F fewer, the surface with 4 Cl on its Hf atom and 4 F fewer and the surface without its Hf atom and 4 F. The vacancy was also searched without the limit on moves, which gained 0.1 eV at most. More starts were then made from these states' forms and their relatives' (with other ligands, or more or fewer, on this slab or a like one), and most were first relaxed and ranked with a second learned potential. Such a start led DFT to the given form of [the starting surface]. This record's counts and times leave out that ranking, and the starts that weren't kept. Molecules' shapes and spins were searched with the learned potential OrbMol-v2. DFT relaxed the lowest one or few of each, and its own lowest is given. A lower form may exist.", "crystal": "The bulk crystal is HfF₄ in the space group C2/c, relaxed in r²SCAN+rVV10, with a 3×3×4 mesh of k-points."}, "known_errors": ["This sort missed our check against the temperatures at which chlorosilanes and TiCl₄ begin to etch fluoride powders, which tests only an order. Over 17 cases, the energy of an atom's whole removal from one flat face in r²SCAN+rVV10 put 28 of 38 like pairs (74%) in the measured order, where the mark was 75% and chance gives 50%. Those cases rest on seven slabs, and no other ligand or sort of surface was tested.", "A search with twice the effort and another seed led DFT to a form of one of the changed surfaces over 0.1 eV lower in 11 of 46 repeated cases (by up to 1.33 eV). Those repeats were made without any deeper search. On halides, slabs with 1.5 to 2.1 times the atoms changed 12 cases' energies by 0.076 eV on average (2.1% of their mean size), and by at most 0.22. VASP, on the same structures and where it found the same total moments, changed 26 cases' energies by 0.035 eV on average (1.3% of their mean size), and by at most 0.18. A finer k-mesh changed 24 cases' energies by 0.007 eV on average (0.2% of their mean size), and by at most 0.08.", "With two or more ligands on the atom, one search alone can miss a far lower form. ", "Molecules and crystals passed our check of the changes between like cases, against measured or tabulated enthalpies, which include the vibrations that these energies lack. r²SCAN+rVV10's mean errors, with their shares of the enthalpies' mean size, were 0.17 eV (5%) for 19 sublimations of halides, 0.10 eV (9%) for 13 gaseous dimers and adducts, 0.31 eV (33%) for 9 gas reactions that each exchange two to four F for Cl (half of it from InF₃ alone) and 0.33 eV (35%) for 4 reactions that form gaseous acetylacetonates. In the first two groups its values mostly lie above the enthalpies. On r²SCAN+rVV10's structures the four shares were 4, 8, 50 and 52% in HSE06-D3(BJ); 11, 10, 39 and 46% in rev-vdW-DF2; 43, 42, 41 and 53% in RPBE; 4, 5, 35 and 24% in ωB97M-V.", "Energies are electronic ones, extrapolated to no smearing, with no zero-point, thermal or entropy terms and no spin–orbit coupling. They hold for this slab and coverage, and the slab's size wasn't varied for this case.", "These are differences between minima. No barrier was calculated, nor any decomposition of the ligands, and each gas is the one written molecule, though some would condense or form larger ones."], "values": [{"quantity": "energy to take up the last ligand from its acid", "definition": "[the surface with 3 Cl on its Hf atom and 3 F fewer] + HCl → [the surface with 4 Cl on its Hf atom and 4 F fewer] + HF", "eV": {"r²SCAN+rVV10": 0.42, "HSE06-D3(BJ)": 0.28, "rev-vdW-DF2": 0.34, "RPBE": 0.38, "ωB97M-V": 0.36}, "agreement": "The 4 methods with dispersion agree on the sign, and span 0.14 eV, or 33% of r²SCAN+rVV10's value. RPBE, without dispersion, has the same sign as r²SCAN+rVV10."}, {"quantity": "energy for the atom to leave with its ligands", "definition": "[the surface with 4 Cl on its Hf atom and 4 F fewer] → [the surface without its Hf atom and 4 F] + HfCl₄", "eV": {"r²SCAN+rVV10": 1.63, "HSE06-D3(BJ)": 1.41, "rev-vdW-DF2": 1.08, "RPBE": -0.63, "ωB97M-V": 1.77}, "agreement": "The 4 methods with dispersion agree on the sign, and span 0.69 eV, or 42% of r²SCAN+rVV10's value. RPBE, without dispersion, has the opposite sign to r²SCAN+rVV10."}, {"quantity": "energy for the atom to leave as its plain halide", "definition": "[the starting surface] → [the surface without its Hf atom and 4 F] + HfF₄", "eV": {"r²SCAN+rVV10": 2.21, "HSE06-D3(BJ)": 1.61, "rev-vdW-DF2": 1.27, "RPBE": -0.78, "ωB97M-V": 2.27}, "agreement": "The 4 methods with dispersion agree on the sign, and span 1.00 eV, or 45% of r²SCAN+rVV10's value. RPBE, without dispersion, has the opposite sign to r²SCAN+rVV10."}, {"quantity": "energy of the whole removal from this site", "definition": "[the starting surface] + 4 HCl → [the surface without its Hf atom and 4 F] + HfCl₄ + 4 HF", "eV": {"r²SCAN+rVV10": 2.97, "HSE06-D3(BJ)": 2.1, "rev-vdW-DF2": 2.1, "RPBE": 0.11, "ωB97M-V": 3.02}, "agreement": "The 4 methods with dispersion agree on the sign, and span 0.92 eV, or 31% of r²SCAN+rVV10's value. RPBE, without dispersion, has the same sign as r²SCAN+rVV10."}, {"quantity": "energy of the whole removal from the bulk crystal", "definition": "[one Hf atom's share of the bulk crystal] + 4 HCl → HfCl₄ + 4 HF", "eV": {"r²SCAN+rVV10": 3.49, "HSE06-D3(BJ)": 2.87, "rev-vdW-DF2": 2.81, "RPBE": 1.38, "ωB97M-V": 3.53}, "agreement": "The 4 methods with dispersion agree on the sign, and span 0.72 eV, or 21% of r²SCAN+rVV10's value. RPBE, without dispersion, has the same sign as r²SCAN+rVV10."}, {"quantity": "energy to take up the last ligand from another reagent", "definition": "[the surface with 3 Cl on its Hf atom and 3 F fewer] + SiCl₄ → [the surface with 4 Cl on its Hf atom and 4 F fewer] + SiFCl₃", "eV": {"r²SCAN+rVV10": -0.12, "HSE06-D3(BJ)": -0.15, "rev-vdW-DF2": -0.14, "RPBE": -0.09, "ωB97M-V": -0.16}, "agreement": "The 4 methods with dispersion agree on the sign, and span 0.04 eV, or 33% of r²SCAN+rVV10's value. RPBE, without dispersion, has the same sign as r²SCAN+rVV10."}, {"quantity": "energy of the whole removal from this site by that reagent", "definition": "[the starting surface] + 4 SiCl₄ → [the surface without its Hf atom and 4 F] + HfCl₄ + 4 SiFCl₃", "eV": {"r²SCAN+rVV10": 0.8, "HSE06-D3(BJ)": 0.36, "rev-vdW-DF2": 0.19, "RPBE": -1.73, "ωB97M-V": 0.94}, "agreement": "The 4 methods with dispersion agree on the sign, and span 0.75 eV, or 94% of r²SCAN+rVV10's value. RPBE, without dispersion, has the opposite sign to r²SCAN+rVV10."}], "notes": ["HSE06-D3(BJ), rev-vdW-DF2 and above all RPBE put the prepared surface below the rebuilt one, which shifts their values wherever only one side is rebuilt.", "In the search for the surface with 4 Cl on its Hf atom and 4 F fewer, the learned potential met a form 0.14 eV below its own lowest, in which a ligand was no longer bonded to the reacting atom, and which DFT didn't calculate. That form was passed over, so the state may be metastable.", "With 4 Cl, the Hf atom has moved 2.0 Å from its place in the rebuilt surface.", "With 4 Cl, a ligand is mainly bonded to a neighbouring Hf atom."], "states": {"about": "All of these are r²SCAN+rVV10's, unless a key names another method. An atom's number is its place in the cell, and a bonded neighbour is any atom within about 1.3 times the sum of the covalent radii. A slab's gap and edges are those of the whole thin slab at its k-points, surface states and underside included, so they aren't the material's own. Where a molecule has no bound empty level, its LUMO is a state of its box. The dipole is the whole cell's, and is positive where its positive end is on top. Numbers differ from state to state. Positions are those of the reacting atom, its ligands and their bonded neighbours, or of the atoms around a vacancy, with the vacuum along +z.", "each": [{"state": "the starting surface", "formula": "Hf₃₃F₁₃₂", "other_starts_relaxed_by_dft_lie_higher_by_eV": [0.09], "bonded_neighbours_Å": {"Hf161": "F165 1.88, F150 1.98, F163 2.03, F162 2.05, F144 2.06, F164 2.07"}, "bonds_that_tie_it_to_the_surface_Å": {"Hf161": [1.98, 2.03, 2.05, 2.06, 2.07]}, "bader_charges_e": {"Hf161": 2.91}, "gap_eV": {"r²SCAN+rVV10": 5.83, "HSE06-D3(BJ)": 7.43}, "band_edges_from_the_vacuum_eV": {"r²SCAN+rVV10": {"highest_filled": -10.15, "lowest_empty": -4.32}, "HSE06-D3(BJ)": {"highest_filled": -11.32, "lowest_empty": -3.89}}, "dipole_e_Å": 0.37, "positions_Å": "F144 2.66 -0.51 17.29; F150 2.11 -2.61 18.68; Hf161 2.89 -0.89 19.29; F162 3.44 1.08 19.09; F163 0.98 -0.21 19.30; F164 4.79 -1.47 18.71; F165 3.14 -1.11 21.14"}, {"state": "the surface with 3 Cl on its Hf atom and 3 F fewer", "formula": "Hf₃₃Cl₃F₁₂₉", "other_starts_relaxed_by_dft_lie_higher_by_eV": [0.02, 0.14, 0.15], "bonded_neighbours_Å": {"Hf161": "F162 2.05, F150 2.07, F144 2.17, Cl164 2.30, Cl165 2.32, Cl163 2.59"}, "bonds_that_tie_it_to_the_surface_Å": {"Hf161": [2.05, 2.07, 2.17]}, "ligands'_bonds_to_metal_atoms_Å": ["Cl: Cl163–Hf29 2.54, Cl163–Hf161 2.59", "Cl: Cl164–Hf161 2.30", "Cl: Cl165–Hf161 2.32"], "rise_from_its_starting_place_Å": 0.57, "bader_charges_e": {"Hf161": 2.66, "Cl163": -0.64, "Cl164": -0.57, "Cl165": -0.59, "sum over the ligands": -1.8}, "gap_eV": {"r²SCAN+rVV10": 3.72, "HSE06-D3(BJ)": 4.77}, "dipole_e_Å": 0.01}, {"state": "the surface with 4 Cl on its Hf atom and 4 F fewer", "formula": "Hf₃₃Cl₄F₁₂₈", "other_starts_relaxed_by_dft_lie_higher_by_eV": [0.0, 0.12, 0.13, 0.13], "bonded_neighbours_Å": {"Hf160": "F149 2.03, F161 2.08, Cl165 2.29, Cl162 2.31, Cl164 2.52, Cl163 2.86"}, "bonds_that_tie_it_to_the_surface_Å": {"Hf160": [2.03, 2.08]}, "ligands'_bonds_to_metal_atoms_Å": ["Cl: Cl162–Hf160 2.31", "Cl: Cl163–Hf21 2.44, Cl163–Hf160 2.86", "Cl: Cl164–Hf32 2.65, Cl164–Hf160 2.52", "Cl: Cl165–Hf160 2.29"], "rise_from_its_starting_place_Å": 0.88, "bader_charges_e": {"Hf160": 2.59, "Cl162": -0.6, "Cl163": -0.66, "Cl164": -0.63, "Cl165": -0.55, "sum over the ligands": -2.42}, "gap_eV": {"r²SCAN+rVV10": 4.22, "HSE06-D3(BJ)": 5.28}, "band_edges_from_the_vacuum_eV": {"r²SCAN+rVV10": {"highest_filled": -8.71, "lowest_empty": -4.49}, "HSE06-D3(BJ)": {"highest_filled": -9.33, "lowest_empty": -4.05}}, "dipole_e_Å": 0.25, "positions_Å": "Hf21 -1.90 -3.39 17.81; Hf32 2.17 -4.04 17.00; F149 0.53 -0.55 19.57; Hf160 1.59 -2.18 20.17; F161 1.78 -2.25 18.10; Cl162 1.06 -2.41 22.41; Cl163 -0.83 -3.67 19.98; Cl164 2.48 -4.46 19.59; Cl165 3.58 -1.06 20.39"}, {"state": "HCl", "formula": "HCl", "bonded_neighbours_Å": {"H1": "Cl2 1.28"}, "bader_charges_e": {"H1": 0.29, "Cl2": -0.29}}, {"state": "HF", "formula": "HF", "bonded_neighbours_Å": {"H1": "F2 0.92"}, "bader_charges_e": {"H1": 0.72, "F2": -0.72}}, {"state": "the surface without its Hf atom and 4 F", "formula": "Hf₃₂F₁₂₈", "other_starts_relaxed_by_dft_lie_higher_by_eV": [0.29], "bonded_neighbours_Å": {"F144": "Hf24 1.88", "F149": "Hf32 1.87", "F160": "Hf29 1.87", "Hf24": "F144 1.88, F145 1.91, F123 2.11, F118 2.12, F132 2.16, F117 2.19, F133 2.23", "Hf25": "F143 1.87, F133 2.01, F119 2.02, F110 2.02, F124 2.04, F116 2.11", "Hf32": "F149 1.87, F111 2.06, F138 2.06, F135 2.07, F115 2.09, F140 2.13, F137 2.18", "Hf27": "8 F at 2.06 to 2.13"}, "gap_eV": {"r²SCAN+rVV10": 6.04, "HSE06-D3(BJ)": 7.61}, "dipole_e_Å": 0.0, "positions_Å": "Hf24 2.93 2.69 17.87; Hf25 -0.49 0.46 17.83; Hf27 2.47 -0.37 15.09; Hf32 2.19 -4.04 16.97; F144 3.65 1.93 19.43; F149 2.15 -3.84 18.83; F160 5.85 -2.02 18.85"}, {"state": "HfCl₄", "formula": "HfCl₄", "bonded_neighbours_Å": {"Hf1": "Cl5 2.30, Cl4 2.30, Cl2 2.30, Cl3 2.30"}, "bader_charges_e": {"Hf1": 2.39, "Cl2": -0.6, "Cl3": -0.6, "Cl4": -0.6, "Cl5": -0.6}, "homo_lumo_gap_eV": {"r²SCAN+rVV10": 5.88, "HSE06-D3(BJ)": 6.82}, "positions_Å": "Hf1 7.74 7.34 7.63; Cl2 6.15 6.39 6.27; Cl3 7.35 9.60 7.80; Cl4 7.63 6.39 9.72; Cl5 9.83 6.98 6.74"}, {"state": "HfF₄", "formula": "HfF₄", "bonded_neighbours_Å": {"Hf1": "F5 1.89, F2 1.89, F4 1.89, F3 1.89"}, "bader_charges_e": {"Hf1": 2.78, "F5": -0.69}}, {"state": "SiCl₄", "formula": "SiCl₄", "bonded_neighbours_Å": {"Si1": "Cl3 2.02, Cl2 2.02, Cl5 2.02, Cl4 2.02"}, "bader_charges_e": {"Si1": 3.03, "Cl5": -0.76}}, {"state": "SiFCl₃", "formula": "SiCl₃F", "bonded_neighbours_Å": {"Si1": "F2 1.57, Cl3 2.01, Cl4 2.01, Cl5 2.01"}, "bader_charges_e": {"Si1": 3.14, "F2": -0.86, "Cl5": -0.76}}]}, "run_times": ["r²SCAN+rVV10 relaxation in our DFT code, with the learned potential PET-MAD choosing the steps, 15 runs (160 to 165 atoms): 83 to 246 s each on 16 vCPUs (AMD EPYC, AMD EPYC 9755, Intel Xeon).", "r²SCAN+rVV10 single point in our DFT code, with a search for lower electronic states, 15 runs (160 to 165 atoms): 182 to 413 s each on 16 vCPUs (AMD EPYC, AMD EPYC 9755, Intel Xeon).", "search for low forms with the learned potential PET-MAD and D3(BJ), 11 runs (160 to 165 atoms): 1,682 to 6,063 s each on 16 vCPUs (AMD EPYC, Intel Xeon).", "search for low forms with the learned potential PET-MAD and D3(BJ) (165 atoms): 3,298 s on 32 vCPUs (AMD EPYC).", "rev-vdW-DF2 single point in our DFT code, with a search for lower electronic states, 5 runs (160 to 165 atoms): 89 to 202 s each on 16 vCPUs (AMD EPYC, AMD EPYC 9755, Intel Xeon).", "RPBE single point in our DFT code, with a search for lower electronic states, 5 runs (160 to 165 atoms): 76 to 244 s each on 16 vCPUs (AMD EPYC, AMD EPYC 9755, Intel Xeon).", "HSE06-D3(BJ) single point in our DFT code, with a search for lower electronic states (165 atoms): 26 s on one H100.", "ωB97M-V single point in our DFT code, with a search for lower electronic states (165 atoms): 86 s on one H100.", "HSE06-D3(BJ) single point in our DFT code, with a search for lower electronic states, 3 runs (160 to 165 atoms): 25 to 27 s each on one H200.", "ωB97M-V single point in our DFT code, with a search for lower electronic states, 3 runs (160 to 165 atoms): 71 to 78 s each on one H200.", "HSE06-D3(BJ) single point in our DFT code, with a search for lower electronic states (165 atoms): 2,462 s on 16 vCPUs (Intel Xeon).", "a run of our DFT code that needed more memory (165 atoms): 1,879 s on 16 vCPUs (AMD EPYC).", "ωB97M-V single point in our DFT code, with a search for lower electronic states (165 atoms): 1,984 s on 32 vCPUs (AMD EPYC).", "search for a molecule's low forms with the learned potential OrbMol-v2, 6 runs (2 to 5 atoms): 9 to 18 s each on 8 vCPUs (AMD EPYC, Intel Xeon).", "r²SCAN+rVV10 relaxation of a molecule in our DFT code, with the learned potential OrbMol-v2 choosing the steps, 6 runs (2 to 5 atoms): 12 to 21 s each on 16 vCPUs (AMD EPYC).", "r²SCAN+rVV10 single point of a molecule in our DFT code, with a search for lower electronic states, 6 runs (2 to 5 atoms): 31 to 57 s each on 8 vCPUs (AMD EPYC).", "rev-vdW-DF2 single point of a molecule in our DFT code, with a search for lower electronic states, 6 runs (2 to 5 atoms): 18 to 26 s each on 8 vCPUs (AMD EPYC).", "RPBE single point of a molecule in our DFT code, with a search for lower electronic states, 6 runs (2 to 5 atoms): 9 to 12 s each on 8 vCPUs (AMD EPYC).", "HSE06-D3(BJ) single point of a molecule in our DFT code, with a search for lower electronic states, 4 runs (2 to 5 atoms): 17 to 28 s each on 8 vCPUs (AMD EPYC).", "ωB97M-V single point of a molecule in our DFT code, with a search for lower electronic states, 4 runs (2 to 5 atoms): 60 to 99 s each on 8 vCPUs (AMD EPYC).", "HSE06-D3(BJ) single point of a molecule in our DFT code, with a search for lower electronic states (5 atoms): 12 s on one H100.", "ωB97M-V single point of a molecule in our DFT code, with a search for lower electronic states (5 atoms): 16 s on one H200.", "HSE06-D3(BJ) single point of a molecule in our DFT code, with a search for lower electronic states (5 atoms): 11 s on one H200.", "ωB97M-V single point of a molecule in our DFT code, with a search for lower electronic states (5 atoms): 17 s on one H100.", "r²SCAN+rVV10 single point of the bulk crystal in our DFT code, with a search for lower electronic states (30 atoms): 32 s on 16 vCPUs (AMD EPYC).", "rev-vdW-DF2 single point of the bulk crystal in our DFT code, with a search for lower electronic states (30 atoms): 13 s on 16 vCPUs (AMD EPYC).", "RPBE single point of the bulk crystal in our DFT code, with a search for lower electronic states (30 atoms): 12 s on 16 vCPUs (AMD EPYC).", "HSE06-D3(BJ) single point of the bulk crystal in our DFT code, with a search for lower electronic states (30 atoms): 26 s on one H200.", "ωB97M-V single point of the bulk crystal in our DFT code, with a search for lower electronic states (30 atoms): 43 s on one H200."]}